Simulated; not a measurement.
{"formula": "MgBeSn2As4", "space_group": "I-4", "property": "lattice thermal conductivity", "of": {"temperature_K": 300}, "method": {"name": "the phonons' Boltzmann equation with three-phonon, four-phonon and isotope scattering, and wave-like tunnelling between branches, on forces from r²SCAN+rVV10", "program": "The DFT code, phono3py 4.13 and FourPhonon 1.3, with our own scripts for the force constants", "known_error": "In our test of r²SCAN near 300 K on 44 crystals that are bonded in three dimensions, it lay typically 13% above single crystals' measured values and 50% above polycrystals', and one in ten was off by a factor of 2."}, "notes": ["Mg and Be are ordered here on sites with like surroundings, over which a real sample may mix them at random. The conductivity is the ordered model's. Scattering by disorder is left out, so the disordered alloy's may be several times lower, above all where it mixes unlike masses.", "The conductivity is a mean over directions, for the perfect lattice as it is at 0 K, whether or not that survives to this temperature.", "The force constants were fitted to the forces in 178 randomly displaced supercells, with Born charges found by perturbation theory with r²SCAN.", "The strongest bonds set the cubic forces' share, which says little of a loosely held atom.", "The carriers' medians are weighted by the heat that each mode carries, and that of the free path needn't be the product of the other two. These medians follow whichever modes still carry the heat, so more scattering can raise them.", "Branches are counted from the lowest at each wavevector.", "The phonons' mesh has 1,210 wavevectors, and a listed mode's share of the heat is that of all its equivalent wavevectors together. The modes nearest Γ also stand for the longer waves that the mesh misses, so their shares, and those of the lowest frequencies, depend on the mesh.", "The grains' walls are taken to scatter every phonon. The values by axis within one grain have the bulk crystal's tunnelling.", "An element's sites are numbered in the order in which the structure lists them.", "Wavevectors q are in the reciprocal axes of the conventional cell.", "The values leave out spin–orbit coupling.", "The remaining notes are on the crystal's structure and ground state.", "With spin–orbit coupling a gap in r²SCAN+rVV10 is usually too narrow, so it needn't be nearer the real one than the gap without."], "caution": "The crystal's structure or ground state is in some doubt; see the notes after the results.", "values": {"conductivity_W_per_m_K": 16, "conductivity_by_axis_W_per_m_K": {"a": 16, "b": 16, "c": 15}, "isotopically_pure_conductivity_W_per_m_K": 17, "conductivity_in_100_nm_grains_W_per_m_K": 5.9, "conductivity_by_axis_within_one_100_nm_grain_W_per_m_K": {"a": 6.3, "b": 6.3, "c": 5.3}, "frequency_below_which_heat_is_carried_in_100_nm_grains_cm-1": {"50%": 59, "90%": 127}, "percent_of_heat_by_the_lowest_three_branches_in_100_nm_grains": 59, "lattice_thermal_diffusivity_mm2_per_s": 10, "isochoric_heat_capacity_MJ_per_m3_K": 1.53, "heat_carriers": {"median_free_path_nm": 220, "median_speed_km_per_s": 2.2, "median_lifetime_ps": 80, "percent_of_heat_capacity_that_carries_half_the_heat": 0.85}, "frequency_below_which_heat_is_carried_cm-1": {"50%": 40, "90%": 90}, "percent_of_heat_by_frequency_cm-1": {"0 to 20": 14, "20 to 40": 35, "40 to 60": 29, "60 to 80": 9, "80 to 100": 6, "100 to 120": 2, "over 120": 5}, "percent_of_heat_by_branch": {"1": 31, "2": 25, "3": 25, "4": 4, "5": 3, "6": 3, "7 to 24": 9}, "modes_that_carry_the_most_heat": [{"branch": 3, "at": "q = (1/11, 0, 0)", "equivalent_wavevectors": 4, "frequency_cm-1": 22, "speed_km_per_s": 4.2, "lifetime_ps": 410, "percent_of_heat": 5.7}, {"branch": 1, "at": "q = (1/11, 0, 0)", "equivalent_wavevectors": 4, "frequency_cm-1": 15, "speed_km_per_s": 2.8, "lifetime_ps": 600, "percent_of_heat": 3.7}, {"branch": 1, "at": "q = (1/11, 0, 1/5)", "equivalent_wavevectors": 8, "frequency_cm-1": 16, "speed_km_per_s": 2.1, "lifetime_ps": 560, "percent_of_heat": 3.5}, {"branch": 2, "at": "q = (1/11, 0, 0)", "equivalent_wavevectors": 4, "frequency_cm-1": 15, "speed_km_per_s": 2.9, "lifetime_ps": 450, "percent_of_heat": 2.9}, {"branch": 3, "at": "q = (1/11, 0, 1/5)", "equivalent_wavevectors": 8, "frequency_cm-1": 36, "speed_km_per_s": 4.4, "lifetime_ps": 100, "percent_of_heat": 2.8}, {"branch": 3, "at": "q = (0, 0, 1/5)", "equivalent_wavevectors": 2, "frequency_cm-1": 25, "speed_km_per_s": 4.4, "lifetime_ps": 320, "percent_of_heat": 2.7}, {"branch": 2, "at": "q = (1/11, 0, 1/5)", "equivalent_wavevectors": 8, "frequency_cm-1": 23, "speed_km_per_s": 2.9, "lifetime_ps": 180, "percent_of_heat": 2.1}, {"branch": 2, "at": "q = (1/11, 1/11, 1/5)", "equivalent_wavevectors": 8, "frequency_cm-1": 22, "speed_km_per_s": 2.2, "lifetime_ps": 300, "percent_of_heat": 1.8}], "heat_capacity_weighted_anharmonic_linewidth_percent_of_frequency": 0.57, "cubic_forces_at_classical_thermal_displacements_percent_of_harmonic": 17, "four_phonon_percent_of_heat_carrying_phonons_scattering": 9, "tunnelling_percent_of_conductivity": 0}, "structure": {"cell": {"a": 5.787, "c": 11.729}, "sites": [["Mg", "2a", 0, 0, 0], ["Be", "2c", 0, 0.5, 0.25], ["Sn", "2b", 0, 0, 0.5], ["Sn", "2d", 0, 0.5, 0.75], ["As", "8g", 0.2217, 0.273, 0.1341]], "relaxed_in": "r²SCAN+rVV10", "starting_structure": "a calculated one from the Open Quantum Materials Database"}, "ground_state": {"method": "r²SCAN+rVV10", "program": "dft", "energy_above_hull_meV_per_atom": 23, "magnetic_order": "none"}, "notes_on_the_results": {"notes": ["The conductivity would be 11% higher without four-phonon scattering, and 1% lower in the relaxation-time approximation.", "Our own correction for the longest sound waves, which phono3py's mesh samples poorly, gives 13% of the conductivity.", "By the fitted force constants, the lowest optical mode at Γ is 71 cm⁻¹, moving the atoms mostly perpendicular to c, with 50% of its kinetic energy on Sn (28% on Sn2 and 22% on Sn1) and 45% on As; and the lowest mode of the waves that double the cell, at q = (1/2, 1/2, 0), is 49 cm⁻¹, with 54% of its kinetic energy on Sn (37% on Sn1 and 17% on Sn2) and 44% on As.", "A separate calculation of its harmonic spectrum, by frozen waves, found no imaginary mode at its own wavevectors.", "The remaining notes are on the crystal's structure and ground state.", "At its size, the gap in r²SCAN+rVV10 is typically 20 to 40% too narrow, by our tests, and can be under half the real one."]}, "run_times": {"this_property": ["Drawing of randomly displaced supercells: 1 s on 4 vCPUs (Intel Xeon).", "r²SCAN+rVV10 single point, 134 runs: from 9 s (24 atoms, 12 k-points) to 1.9 min (40 atoms, 12 k-points) on 4 vCPUs, summing to 54 min.", "r²SCAN+rVV10 single point, 48 runs: from 6 s (32 atoms, 9 k-points) to 28 s (40 atoms, 9 k-points) on 16 vCPUs, summing to 8.0 min.", "r²SCAN DFPT permittivity and Born charges with their ground state (8 atoms, 128 k-points, 9×9×9 k-mesh for the density and further k-points of its own for the field's response): 2.8 min on 4 vCPUs (AMD EPYC 9R45).", "phono3py and FourPhonon, phonon Boltzmann transport with three-phonon scattering and randomly sampled four-phonon processes, after a fit of force constants to given forces (8 atoms, 1,210 three-phonon q-points): 4.8 min on 16 vCPUs (AMD EPYC).", "Together these used 7.2 vCPU-hours."]}}